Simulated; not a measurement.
{"formula": "Rb2BeSiTe4", "space_group": "Fddd", "property": "relaxed structure and formation energy", "method": {"name": "r²SCAN+rVV10", "program": "dft"}, "notes": ["A learned potential took the relaxation's first steps, and DFT finished it. No distortion of lower symmetry was looked for, except any that an order of spins or orbitals brings, so the crystal may be unstable against one.", "The values with spin–orbit coupling rest on a further run, with no atom moved. All the others leave it out.", "The hull is built from a list of measured and predicted phases of these elements, in the same method. Most of those were relaxed by a learned potential and then loosely by DFT, which in a few left the potential's cell as it was.", "The formation energy is relative to bcc Rb, hcp Be, diamond Si and trigonal Te.", "Our list of phases has no other structure of this formula, so none was compared.", "The gap in r²SCAN+rVV10 is typically 20 to 30% too narrow, by our tests."], "structure": {"origin_choice": 2, "cell": {"a": 6.288, "b": 14.173, "c": 25.846}, "sites": [["Rb", "16g", 0.125, 0.125, 0.3083], ["Be", "8a", 0.125, 0.125, 0.125], ["Si", "8b", 0.125, 0.125, 0.625], ["Te", "32h", 0.1223, 0.2807, 0.4291]], "relaxed_in": "r²SCAN+rVV10", "before_relaxation": {"source": "a calculated one from the Alexandria database", "space_group": "Fddd", "origin_choice": 2, "cell": {"a": 6.376, "b": 14.868, "c": 26.338}, "sites": [["Rb", "16g", 0.125, 0.125, 0.3088], ["Be", "8a", 0.125, 0.125, 0.125], ["Si", "8b", 0.125, 0.125, 0.625], ["Te", "32h", 0.1214, 0.2832, 0.4273]]}}, "values": {"formation_energy_eV_per_atom": -0.67, "energy_above_hull_meV_per_atom": 46, "cohesive_energy_eV_per_atom": 3.22, "band_gap_eV": 1.36, "gap_is_direct": false, "least_direct_gap_eV": 1.49, "density_g_per_cm3": 4.14, "volume_Å3_per_atom": 35.99, "magnetic_order": "none", "formation_energy_with_spin_orbit_eV_per_atom": -0.663, "band_gap_with_spin_orbit_eV": 1.35, "least_direct_gap_with_spin_orbit_eV": 1.46, "dimensions_of_bonding": 3, "is_polar": false, "nearest_neighbours_Å": {"Be–Te": 2.48, "Si–Te": 2.5, "Rb–Te": 3.82}, "neighbours": {"Rb": "8 Te at 3.82 to 3.92 Å", "Be": "4 Te at 2.48 Å [BeTe₄ tetrahedron, angles 102 to 115°]", "Si": "4 Te at 2.50 Å [SiTe₄ tetrahedron, angles 101 to 115°]", "Te": "1 Be at 2.48 Å, 1 Si at 2.50 Å and 4 Rb at 3.82 to 3.92 Å"}, "shortest_distances_of_other_pairs_Å": {"Be–Si": 3.14}, "lowest_mixture_of_other_formulas": [{"formula": "Rb3SiTe3", "space_group": "C2/m", "share_of_atoms": 0.35, "formation_energy_eV_per_atom": -0.982, "structure_is_by_analogy": true}, {"formula": "BeTe", "space_group": "F-43m", "share_of_atoms": 0.25, "formation_energy_eV_per_atom": -0.461, "structure_is_from": "the Materials Project"}, {"formula": "Rb2Si2Te5", "space_group": "C2/c", "share_of_atoms": 0.225, "formation_energy_eV_per_atom": -0.585, "structure_is_by_analogy": true}, {"formula": "Rb2SiTe4", "space_group": "P2_1/c", "share_of_atoms": 0.175, "formation_energy_eV_per_atom": -0.715, "structure_is_by_analogy": true}], "energy_above_that_mixture_meV_per_atom": 46}, "notes_on_the_results": {"notes": ["Through its 4 Te, Be shares edges with 2 Si. Through its 4 Te, Si shares edges with 2 Be. That count leaves out Rb.", "No moments survive from a start with parallel spins.", "The band gap is indirect, from Γ to a point near k = (0.43, 0.67, 0). The least direct gap lies at a point near k = (0.53, 0, 0). Here k is in the reciprocal axes of the conventional cell."], "on_the_method": {"known_error": "On compounds with a large volume per atom in our tests, it missed measured formation enthalpies by 0.06 eV per atom and volumes by 1.7% on average. Its competing phases and elements may have used any of our builds. Put on one zero, their energies agreed within 0.13 meV per atom in nine of ten, but about one magnetic run in fifty ended in another state."}}, "run_times": {"relaxation_and_ground_state": ["The learned potential PET-MAD, first guess at the structure, which DFT may not use (16 atoms): 10 s on 4 vCPUs (AMD EPYC).", "r²SCAN+rVV10 single point, 2 runs (16 atoms): 18 s (15 k-points) and 37 s (20 k-points, spin-polarised) on 4 vCPUs (Intel Xeon).", "r²SCAN+rVV10 relaxation, 2 runs (16 atoms): 7 s (80 k-points, 2 steps) and 14 s (20 k-points, 6 steps) on 16 vCPUs.", "r²SCAN+rVV10 single point with band energies, 3 runs (16 atoms, 20 k-points): from 6 s (bands at 33 k-points) to 12 s (bands at 15 k-points) on 16 vCPUs, summing to 28 s.", "r²SCAN+rVV10+SOC single point with band energies (16 atoms, 15 k-points, bands at 10 k-points): 26 s on 16 vCPUs (Intel Xeon).", "Together these used 24 vCPU-minutes."]}}